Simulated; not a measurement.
{"formula": "SrTiSi2O7", "space_group": "Cmcm", "property": "electric field gradients and quadrupole couplings", "method": {"name": "r²SCAN", "program": "dft", "known_error": "In our tests on 74 crystals, 83 quadrupole couplings of various elements lay typically 10% from the measured ones, and within 25% four times in five, though small ones can be far off."}, "notes": ["The gradients are for atoms at rest. Vzz is the tensor's principal value of largest size. A coupling is the size of eQVzz/h, for the isotope's tabulated quadrupole moment Q (Stone, IAEA, INDC(NDS)-0833, 2021). A site's number counts its element's sites in the structure's order.", "The remaining notes are on the crystal's structure and ground state.", "In a wide-gap oxide of Ti, V, Nb, Ta, Mo or W, the gap in r²SCAN is typically 0 to 15% below the measured edge of absorption, by our tests."], "caution": "Some of these results are doubtful; see the notes after them.", "structure": {"cell": {"a": 5.352, "b": 14.462, "c": 7.083}, "sites": [["Sr", "4c", 0, 0.3011, 0.25], ["Ti", "4c", 0, 0.6085, 0.25], ["Si", "8f", 0, 0.1092, 0.5251], ["O", "4a", 0, 0, 0], ["O", "4c", 0, 0.4934, 0.25], ["O", "4c", 0, 0.8606, 0.25], ["O", "16h", 0.25, 0.154, 0.0622]], "relaxed_in": "r²SCAN", "starting_structure": "a calculated one from the Materials Project"}, "values": {"sites": {"Sr": {"Vzz_1e21_V_per_m2": -4.43, "asymmetry": 0.0, "isotope": "87Sr", "quadrupole_coupling_size_MHz": 32.7, "highest_NQR_line_MHz": 5.45}, "Ti": {"Vzz_1e21_V_per_m2": -1.38, "asymmetry": 0.35, "Vzz_axis": "along b (towards a neighbouring O)", "isotope": "49Ti", "quadrupole_coupling_size_MHz": 8.23, "highest_NQR_line_MHz": 1.74}, "Si": {"Vzz_1e21_V_per_m2": 2.35, "asymmetry": 0.83}, "O1": {"Vzz_1e21_V_per_m2": 9.53, "asymmetry": 0.23, "isotope": "17O", "quadrupole_coupling_size_MHz": 5.9, "highest_NQR_line_MHz": 1.75}, "O2": {"Vzz_1e21_V_per_m2": 0.42, "asymmetry": 0.91, "isotope": "17O", "quadrupole_coupling_size_MHz": 0.263, "highest_NQR_line_MHz": 0.071}, "O3": {"Vzz_1e21_V_per_m2": 8.12, "asymmetry": 0.1, "isotope": "17O", "quadrupole_coupling_size_MHz": 5.02, "highest_NQR_line_MHz": 1.5}, "O4": {"Vzz_1e21_V_per_m2": 5.12, "asymmetry": 0.14, "isotope": "17O", "quadrupole_coupling_size_MHz": 3.17, "highest_NQR_line_MHz": 0.947}}}, "ground_state": {"method": "r²SCAN", "program": "dft", "energy_above_hull_meV_per_atom": 13, "magnetic_order": "none"}, "notes_on_the_results": {"notes": ["Where the asymmetry is near 1, Vzz's sign and axis say little."]}, "run_times": {"this_property": ["r²SCAN single point with electric field gradients (22 atoms, 160 k-points): 16 s on 4 vCPUs (AMD EPYC)."]}}